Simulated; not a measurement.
{"formula": "LaPd2Sb2", "space_group": "P4/nmm", "property": "electron–phonon coupling and superconductivity", "method": {"name": "An attempt at harmonic phonons and their coupling to the electrons by linear response in PBEsol, with spin–orbit coupling", "program": "dft", "known_error": "In our tests on 11 heavy superconductors it gave 0.4 to 3.4 times the measured transition temperatures, and typically 0.8 times."}, "notes": ["The second relaxation has no spin–orbit coupling.", "It's in PBEsol since we don't run r²SCAN's linear response with spin–orbit coupling."], "caution": "The crystal's structure or ground state is in some doubt; see the notes after the results.", "values": {"electron_phonon_coupling_lambda": null, "superconducting_temperature_K": null}, "structure": {"origin_choice": 2, "cell": {"a": 4.684, "c": 10.472}, "sites": [["La", "2c", 0.25, 0.25, 0.2415], ["Pd", "2a", 0.75, 0.25, 0], ["Pd", "2c", 0.25, 0.25, 0.624], ["Sb", "2b", 0.75, 0.25, 0.5], ["Sb", "2c", 0.25, 0.25, 0.8728]], "relaxed_in": "r²SCAN", "starting_structure": "a calculated one from the Materials Project"}, "measured": ["The measured superconducting critical temperature is 1.4 K, by magnetisation and resistivity (Ganesanpotti et al., Journal of Alloys and Compounds, 2013).", "The measured Sommerfeld coefficient is 6.89 mJ/K² per mole of formula units, from the heat capacity (Ganesanpotti et al., Journal of Alloys and Compounds, 2013).", "A measured coefficient includes the enhancement of the electrons' mass by phonons and by spin fluctuations."], "ground_state": {"method": "r²SCAN", "program": "dft", "energy_above_hull_meV_per_atom": 0, "magnetic_order": "none"}, "notes_on_the_results": {"notes": ["No value is given. In PBEsol it has an imaginary harmonic phonon, of 3.7i meV at Γ. The crystal may distort, or be held by its atoms' own motion, or the functional may be wrong. A mode this small can also come from too few k-points. Over the two modes of that frequency, Pd has 59% of the atoms' mean square displacement and Sb 39%. That displacement is 100% in the plane of a and b. Of the mean square motion between Pd and its nearest neighbours (Sb), 1% is along the bonds and the rest across them. For the linear response, the crystal was first relaxed again in PBEsol, where its volume is 3.0% smaller.", "The remaining notes are on the crystal's structure and ground state.", "Learned potentials relaxed some other structures of this formula and put them higher, and DFT didn't calculate them, so one may still be lower."]}, "run_times": {"this_property": ["PBEsol single point, 2 runs (10 atoms): 8 s (75 k-points) and 13 s (384 k-points) on 4 vCPUs (AMD EPYC).", "PBEsol relaxation (10 atoms, 192 k-points, 5 steps): 17 s on 4 vCPUs (AMD EPYC).", "PBEsol+SOC DFPT electron–phonon coupling with its ground state, Boltzmann resistivity and Eliashberg equations, stopped early after an imaginary phonon (10 atoms, 216 k-points, 8-point q-mesh): 14 min on 60 vCPUs (AMD EPYC).", "Together these used 14 vCPU-hours."]}}